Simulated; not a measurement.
{"formula": "SrSeO3", "space_group": "P2_1/c", "property": "point defect", "of": {"defect": "interstitial O"}, "method": {"name": "r²SCAN+rVV10 supercell at one k-point, searched from several starting structures in PBEsol, corrected for its size, and set against HSE06's band edges", "program": "VASP 6.6.1, with our DFT code for the band edges and the permittivity, and pydefect 0.10.1 for the correction"}, "notes": ["Charges from 0 to −2 were calculated, in a supercell of 80 atoms whose images lie 11.4 Å apart. There, at one mean-value k-point, away from Γ, VASP relaxed nine defect structures with PBEsol, and then, with r²SCAN+rVV10, the best at each charge that the defect held. A relaxation stops, often at its first step in the second functional, once it is predicted to gain under 4 meV more in the first or 8 meV in the second, and that gain is counted. One that runs out of steps may have up to 50 meV left. The size correction (after Kumagai and Oba) uses a static permittivity of 9.1 to 16.7 by axis.", "Only its likeliest places were calculated, so a lower one may have been missed. Only the nearest neighbours are listed, so longer bonds may be left out. HSE06 often makes so wide a gap too narrow, by a few tenths of an eV or, in the widest, by over 2 eV, so levels may lie further from one edge or both than is given, and one just inside the true gap may be missed. The edges' error also passes into the formation energies of charged states, and of those with a shallow or localised carrier.", "The remaining notes are on the crystal's structure and ground state.", "The gap in r²SCAN+rVV10 is typically 20 to 30% too narrow, by our tests."], "caution": "The crystal's structure or ground state is in some doubt; see the notes after the results.", "structure": {"cell": {"a": 5.706, "b": 6.486, "c": 8.132, "beta": 95.38}, "sites": [["Sr", "4e", 0.1454, 0.215, 0.1746], ["Se", "4e", 0.3424, 0.6927, 0.0823], ["O", "4e", 0.0966, 0.6584, 0.5973], ["O", "4e", 0.3539, -0.0628, 0.7657], ["O", "4e", 0.2296, 0.5087, 0.9479]], "relaxed_in": "r²SCAN+rVV10", "starting_structure": "a calculated one from the Alexandria database"}, "values": {"host_band_gap_eV": 5.89, "stable_charges": [0, -2], "further_charges_may_be_stable": true, "transition_levels": [{"charges": "0/-2", "above_valence_band_eV": 3.44, "below_conduction_band_eV": 2.45}], "formation_energy_with_fermi_level_at_valence_band_top_eV": {"0": 0.91, "-2": 7.78}, "formation_energy_with_fermi_level_in_mid_gap_eV": 0.91, "growth_for_these_energies": {"favours_the_defect": "most", "chemical_potentials_from_elements_at_0_K_eV": {"O": -1.28}, "in_equilibrium_with": ["solid SrSeO₄ from the Materials Project"]}, "opposite_growth": {"chemical_potentials_from_elements_at_0_K_eV": {"O": -1.81}, "in_equilibrium_with": ["solid SrSe from the Materials Project"], "adds_to_formation_energy_eV": 0.53}}, "ground_state": {"method": "r²SCAN+rVV10", "program": "our DFT code", "energy_above_hull_meV_per_atom": 71, "magnetic_order": "none"}, "notes_on_the_results": {"notes": ["Aligned by the mean electrostatic potential, HSE06's valence-band top lies 0.63 eV below r²SCAN+rVV10's, and its conduction-band bottom 0.45 eV above r²SCAN+rVV10's, whose gap is 4.81 eV with the supercell's settings. Unless it is said below, a deep level stays put while those edges move, so its depth changes by that edge's shift.", "The level (0/−2) takes more than one electron at once (negative U), and there the charge −1 lies 0.17 eV higher with its hole self-trapped (and its self-interaction taken out).", "At a charge of −2, it has 1 Se at 1.70 Å and 1 Sr at 2.47 Å, and 2 O atoms have moved 0.9 Å away from it. At a charge of 0, it has 1 Se at 1.63 Å.", "From its element at 0 K, whatever else that would form, it costs 1.28 eV less.", "The following capture's numbers are only for information, and aren't settled, since one of its two states is never stable. At a charge of −1 the defect can capture an electron from the conduction-band bottom, which frees 2.62 eV. The atoms then move, by 16.0 amu^½ Å in mass-weighted distance, and give 1.63 eV to phonons, so the emission peaks at 0.99 eV. Of that relaxation, 0.48 eV is the correction for the cell's size, mostly for the ions' polarisation beyond it. The motion and its forces are only those within the cell. By the forces that set off that motion, the phonons' mean energy is 59 meV, and so the Huang–Rhys factor is 27. That makes the band 0.73 eV wide at half its height in the cold, and 0.81 eV at 300 K. The two states' parabolas cross 0.15 eV up, which is the classical barrier to capture without light. Any error in HSE06's gap passes into these energies. This capture is at the level (−1/−2), 3.27 eV above the valence-band top and 2.62 eV below the conduction-band bottom. That isn't among the levels above, since the state at a charge of −1 misses being stable by 0.17 eV where it comes nearest. In that state the hole traps itself. 36% of its orbital is on one O, with 24% on one Se and 23% on another O nearby. The first O's 3 bonds to Sr, of 2.45 to 2.49 Å, lengthen by between 0.01 and 0.42 Å. At another O, the angle between its two bonds opens from 105° to 117°. Of the atoms that hold it, two O close from 4.20 to 3.57 Å. Another bond of 2.53 Å, between one O and one Se, shortens by 0.61 Å.", "No run was made at a positive charge, since the search stops where PBEsol shows no level of the defect's own for more holes, so such a state isn't ruled out.", "With the Fermi level at the valence-band top, the formation energy is 4.51 eV at a charge of −1. By these runs that charge is never stable.", "O₂ is taken as no richer than at 1000 K and 1 bar, and all else is at 0 K. With the Fermi level less than 2.00 eV below the conduction-band bottom its energy is below zero, so it would form until it had pushed the Fermi level back.", "The remaining notes are on the crystal's structure and ground state.", "The crystal's relaxation moved far from the starting structure.", "The crystal's strongest bonds, judged by their lengths, formed layers before its relaxation, and now form a three-dimensional network.", "The crystal lies 71 meV per atom above another structure of this formula, a measured one (COD 2213989) in space group P2_1/m."], "on_the_method": {"known_error": "This sort of defect wasn't checked systematically, but donors' levels deeper than 0.1 eV were 0.4 eV from measured ones on average, and anion vacancies' 0.6 eV; formation energies were 0.5 eV off for Schottky and Frenkel pairs, nearly all in halides, and a like calculation of neutral oxygen vacancies was 0.8 eV off."}}, "run_times": {"this_property": ["Our DFT code, r²SCAN single point (20 atoms, 36 k-points): 25 s on 4 vCPUs (Intel Xeon).", "Our DFT code, r²SCAN single point (20 atoms, 126 k-points): 17 s on 16 vCPUs (Intel Xeon).", "Our DFT code, r²SCAN single point with band energies (20 atoms, 36 k-points, bands at 94 k-points): 16 s on 16 vCPUs (Intel Xeon).", "Our DFT code, r²SCAN single point with band energies, 2 runs (20 atoms): 23 s (60 k-points, bands at 4 k-points) and 28 s (36 k-points, bands at 10 k-points) on 4 vCPUs (Intel Xeon).", "Our DFT code, HSE06 single point (20 atoms, 24 k-points): 51 s on 16 vCPUs (Intel Xeon).", "Our DFT code, r²SCAN DFPT Γ-point phonons, permittivity and Born charges with their ground state (20 atoms, 36 k-points, further k-points of its own for the field's response): 45 s on 16 vCPUs (Intel Xeon).", "pydefect, finite-size charge corrections, 15 runs: 1 to 4 s each on 4 vCPUs (AMD EPYC), summing to 37 s.", "Its runs, timed or not, include those on the perfect crystal, and any on an element, but not those behind its hull of competing phases."]}}